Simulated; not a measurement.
{"formula": "SrMnO(BO3)", "space_group": "Pnma", "property": "electronic permittivity and Born charges", "method": {"name": "HSE06 perturbation theory, with the ions held, on the structure from r²SCAN+U (U = 1.7 eV on Mn), in its magnetic order", "program": "dft", "known_error": "In our tests of HSE06 on 15 magnetic insulators, beside four in which it gave no value or didn't finish, the electronic permittivity was typically 6% from the measured one, and no crystal's mean error was much over 10%, except in two compounds of Eu, whose values were 20 and 51% too high."}, "notes": ["The indices and the reflectance, at normal incidence, hold well below the gap and above the vibrations, and the polarisability is by Clausius and Mossotti's relation. A single permittivity is a mean over directions, and the single index and the reflectance follow from the mean electronic permittivity. The principal indices are listed lowest first, and the birefringence is their spread.", "Tensors have x along a and y in the plane of a and b, and a Born tensor is that of the atom at its site's listed position, with a row for each direction of the field. An element's sites are numbered in the structure's order.", "The structure's stability wasn't tested in HSE06.", "The remaining notes are on the crystal's structure and ground state.", "In our tests on oxides, the gap in r²SCAN with a U missed measured ones by 0.5 eV on average, and was about as often too wide as too narrow.", "r²SCAN+U can choose the wrong magnetic order, or give one to a crystal that really has none."], "caution": "The crystal's structure or ground state is in some doubt; see the notes after the results.", "values": {"electronic_permittivity": 3.57, "refractive_index": 1.89, "principal_refractive_indices": [1.777, 1.907, 1.98], "birefringence": 0.203, "reflectance_below_the_gap": 0.095, "electronic_polarisability_Å3_per_formula_unit": 9.12, "electronic_permittivity_tensor": [[3.16, 0, 0], [0, 3.92, 0], [0, 0, 3.64]], "born_charges_e": [{"site": "Sr", "mean": 2.56, "tensor": [[2.77, 0, 0.06], [0, 2.25, 0], [0.08, 0, 2.66]]}, {"site": "Mn", "mean": 3.25, "tensor": [[2.53, 0.19, -0.21], [0.95, 4.13, 0.45], [-0.09, -0.11, 3.1]]}, {"site": "B", "mean": 2.27, "tensor": [[0.82, 0, -0.86], [0, 2.95, 0], [-0.43, 0, 3.03]]}, {"site": "O1", "mean": -2.21, "tensor": [[-1.69, 0, -0.44], [0, -3.22, 0], [-0.5, 0, -1.73]]}, {"site": "O2", "mean": -2.08, "tensor": [[-1.67, 0, 0.61], [0, -1.68, 0], [0.37, 0, -2.88]]}, {"site": "O3", "mean": -1.89, "tensor": [[-1.39, -0.11, 0.53], [-0.12, -2.21, 0.57], [0.45, 0.63, -2.08]]}]}, "structure": {"cell": {"a": 6.152, "b": 5.986, "c": 8.987}, "sites": [["Sr", "4c", 0.0143, 0.25, 0.3521], ["Mn", "4a", 0, 0, 0], ["B", "4c", 0.1936, 0.25, 0.7427], ["O", "4c", 0.1259, 0.25, 0.0889], ["O", "4c", 0.2323, 0.25, 0.5915], ["O", "8d", 0.1725, 0.0478, 0.8168]], "relaxed_in": "r²SCAN+U (U = 1.7 eV on Mn)", "starting_structure": "a calculated one from the Open Quantum Materials Database"}, "ground_state": {"method": "r²SCAN+U", "program": "dft", "energy_above_hull_meV_per_atom": 0, "magnetic_order": "ferromagnetic", "kind_of_order_is_decided_in_this_method": false}, "notes_on_the_results": {"notes": ["The remaining notes are on the crystal's structure and ground state.", "The magnetic order is undecided, since the lowest states are too close to rank with confidence.", "The gap depends on the order: in r²SCAN+U and on the same k-points, another state, with opposed spins and no net moment, has a gap that is 0.18 eV wider."]}, "run_times": {"this_property": ["HSE06 single point (28 atoms, 18 k-points, spin-polarised): 3.1 min on 16 vCPUs (AMD EPYC).", "HSE06 DFPT permittivity and Born charges with their ground state (28 atoms, 18 k-points, further k-points of its own for the field's response, spin-polarised): 4.1 min on 32 vCPUs (AMD EPYC).", "Together these used 3.0 vCPU-hours."]}}